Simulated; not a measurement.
{"fragment": "SiH2I2", "formula": "SiH2I2", "covered_by": "Ni*, 9 in the cell, or 7.8 a nm²", "face": "NiSi(111)", "about": "Part of a network of reactions for the thermal atomic layer deposition of NiSi on itself. The slab was cut from the crystal at rev-vdW-DF2's lattice (a = 5.156, b = 3.364, c = 5.600 Å), and is 8.2 Å thick, with its lowest 57% of atoms held and Ni and Si outermost. In rev-vdW-DF2 it had the lowest surface energy, by only 1 to 3%, of 39 endings of 9 low-index faces that aren't polar, each in its smallest cell, at chemical potentials midway between those of the film's equilibria with its two neighbouring solids. In rev-vdW-DF2's tests of this slab with Cl, CO and an adatom, a finer k-mesh than the energies' moved an energy of adsorption by up to 0.01 eV (0.8%), a wider cell (where the site was the same) by 0.009 eV (0.7%), and more held layers by 0.03 eV (2.3%), where the percentages are of those energies' mean size.", "method": "Plane-wave PAW DFT in our DFT code. rev-vdW-DF2 made the structures and vibrations, from starts that learned potentials proposed, and r²SCAN+rVV10, optB88-vdW and RPBE are single points on those structures. optB88-vdW is close kin to rev-vdW-DF2, so their agreement shows little. RPBE has no dispersion, so it binds large fragments too weakly, to the slab and to each other. A star marks what is adsorbed. Energies are electronic, with no zero-point energy unless they say so. PET-MAD ran with D3 dispersion. The slab is Ni42Si48, with its lowest 51 atoms held, in a cell of 1.16 nm² by 27.5 Å, with a dipole correction. Its k-mesh is 2×2 shifted for structures and 3×3 shifted for energies, which are extrapolated from a Gaussian smearing of 0.2 eV. Each energy had a search for lower electronic states. rev-vdW-DF2's also tested for a magnet, and the other methods have spin only where it found one. But r²SCAN+rVV10, which favours magnets, was tried with spin on this layer in any case. In a bond or a structure the slab's atoms are marked (s) and the layer's (l), and z is from the slab's highest atom under the layer alone. Atoms count as bonded within 1.22 times the sum of their covalent radii plus 0.1 Å, and hollows of different stacking aren't told apart. Wavenumbers are with the slab held still, so by the reduced mass the stretch of a bond to one of its atoms is too low, by up to about half where that atom is much the lighter. The layer is held still too, so the stretch of a heavy atom's bond to one of its light atoms can be several times too low. The layer serves as the surface. Its atoms stay near their places in the lowest arrangement found in which all touch the slab, and none of the slab's moves by over about 1.8 Å. Each energy is taken against that layer alone. Whatever the equation names is added to the whole layer. Whether such a layer would form, or last at a process's temperature, isn't tested here.", "the_layer_alone_in_rev-vdW-DF2": {"copies_by_their_bonds": {"Ni to 1 Ni and 3 Si": 6, "Ni to 2 Ni and 3 Si": 3}, "contacts_of_bonding_length_between_copies": {"Ni–Ni": 9}}, "known_errors": ["Against 9 binding energies of H, O and small molecules on Ru, Rh and Ir, derived from measurements, the mean absolute error was 0.33 eV (29% of the mean size) in rev-vdW-DF2, 0.49 (43%) in r²SCAN+rVV10, 0.33 (29%) in optB88-vdW and 0.29 (25%) in RPBE. In rev-vdW-DF2, all of them were too strong. RPBE's error is mostly that of NH₃ and two alkanes, which it binds too weakly or not at all. In rev-vdW-DF2, 7 differences between them of over 0.2 eV (0.61 on average) were 25% off, and 100% had the right sign. So rev-vdW-DF2 missed our pass mark (0.2 eV and 25%, with differences under 50% off and 85% right in sign). Trends between faces are barely tested. No measured case had a halogen, a precursor or a large ligand, or was on Mo or a compound.", "That check is of clean faces. Among spectators only two values were checked, water's binding among O on Ru and CO's barrier to burning among O on Rh (with 0.44 of a layer, against the measured 0.5), and the mean absolute error was 0.18 eV (20% of the mean size) in rev-vdW-DF2, 0.33 (37%) in r²SCAN+rVV10, 0.18 (21%) in optB88-vdW and 0.27 (30%) in RPBE. These are too few for a pass.", "A lower arrangement may exist. A fragment that is no step's reactant has seldom had such a start.", "Of 161 random states and tops on covered faces, a search twice as long from another seed found one lower by over 0.1 eV for 29 (18%), by 1.12 eV at most, and only a higher one for 25. It found one for 1 of the 2 that had none.", "In 14 random cases with no spin in the narrower cells, VASP's r²SCAN+rVV10 gave the saddles' heights over their two ends within 0.008 eV of this program's on average (1.0% of their mean size), and 0.04 eV at worst."], "search": "The learned potential PET-MAD relaxed 112 starts, and then 64 changes to the lowest. The starts brought the free molecule down onto the layer, and as that could bond its centre to the surface, 48 more were docked. Another learned potential relaxed the lowest again, with more starts. DFT relaxed 5 of the proposed structures.", "reaction": "SiH2I2(g) → SiH2I2*", "in_rev-vdW-DF2": {"bonded": "I to 2 Ni (×2); Si to 2 Ni", "bonds_to_the_slab_Å": {"I1–Ni(l)": [2.52, 2.66], "Si2–Ni(l)": [2.29, 2.3], "I5–Ni(l)": [2.53, 2.66]}, "own_bonds_Å": {"I1–Si2": 2.84, "Si2–H3": 1.5, "Si2–H4": 1.49, "Si2–I5": 3.08}, "bader_charge_e": -0.11, "bader_charges_e": {"I1": -0.24, "Si2": 1.63, "H3": -0.63, "H4": -0.64, "I5": -0.23}, "work_function_eV": {"the_layer_alone": 4.85, "with_it": 4.75}, "wavenumbers_cm-1": "31 35 44 57 85 118 122 211 294 419 585 671 894 2120 2142", "structure_Å": "I1 0.00 0.00 2.76; Si2 1.54 2.38 2.88; H3 2.52 1.76 3.82; H4 0.50 3.10 3.69; I5 2.71 5.24 2.85; Ni(l) 0.73 1.69 0.84; Ni(l) 0.42 -0.84 0.43; Ni(l) 2.66 3.25 1.08; Ni(l) 2.09 5.53 0.41"}, "notes": ["So that value says nothing of the layer's effect, and isn't given."], "doubts": ["Some of these results are doubtful; see the notes after them."], "notes_on_the_results": {"doubts": ["SiH2I2* moves distant atoms of the slab or the layer by up to 0.57 Å, so its energy may include a change of the face itself.", "In rev-vdW-DF2 2 of 5 starts of SiH2I2* didn't stay as they were. The lowest of those became SiHI* + H* + I*, 0.39 eV above the given state, which may be short-lived.", "On PET-MAD 94 of 112 starts of SiH2I2* broke up, so it may split as it lands. Its state is only the lowest that stayed whole."]}, "run_times": ["a search for a fragment's layers with the learned potential PET-MAD (117 atoms): 2,787 s on 16 vCPUs (AMD EPYC).", "anneals by molecular dynamics, and relaxations with a learned potential, and not DFT (99 atoms): 106 s on one shared H100.", "relaxations with a learned potential, and not DFT, 2 runs (99 to 104 atoms): 1 to 26 s each on one shared H100.", "rev-vdW-DF2 relaxation of a slab in our DFT code, 10 runs (99 to 104 atoms): 80 to 662 s each on 16 vCPUs (AMD EPYC, Intel Xeon).", "rev-vdW-DF2 single point on a slab in our DFT code, with a search for lower electronic states, 4 runs (99 to 104 atoms): 62 to 798 s each on 16 vCPUs (AMD EPYC, Intel Xeon).", "a search for a fragment's poses with the learned potential PET-MAD (104 atoms): 1,445 s on 16 vCPUs (Intel Xeon).", "r²SCAN+rVV10 single point on a slab in our DFT code, with a search for lower electronic states, 3 runs (99 to 104 atoms): 159 to 416 s each on 16 vCPUs (AMD EPYC).", "optB88-vdW single point on a slab in our DFT code, with a search for lower electronic states, 2 runs (99 to 104 atoms): 49 s each on 16 vCPUs (AMD EPYC).", "RPBE single point on a slab in our DFT code, with a search for lower electronic states, 2 runs (99 to 104 atoms): 40 to 85 s each on 16 vCPUs (AMD EPYC, Intel Xeon).", "rev-vdW-DF2 force constants of an adsorbate by finite differences in our DFT code (104 atoms): 1,062 s on 16 vCPUs (Intel Xeon).", "r²SCAN+rVV10 single point on a slab in our DFT code, with a search for lower electronic states (104 atoms): 330 s on 32 vCPUs (AMD EPYC)."]}